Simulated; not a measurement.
{"formula": "Pt3Cu3Ga2", "space_group": "Pmmm", "property": "orbital make-up of the electronic states", "method": {"name": "r²SCAN, with Löwdin's projections of the states", "program": "our DFT code", "known_error": "In our tests on 61 crystals, our DFT code and VASP agreed within 0.05 eV on a centre and 1 point on a share nine times in ten, but another choice of orbitals often changes a share by 10 to 60% of itself, and typically moves a centre by 0.1 eV, or by 0.3 for an early metal's d and 0.7 for a metal's p."}, "notes": ["Our DFT code projects the states on free atoms' orbitals, made orthogonal by Löwdin's method, and our own script averages over energy, so counts and shares are approximate.", "A shell's centre is the mean energy of the middle 80% of its filled states, over all its element's atoms, and its marks are the means around their 10% and 90% points. Its count includes its share of the bonds, so a formally empty shell has one too.", "Energies are from the Fermi level, and states are counted down to −12 eV, or −17 for Ga 4s and Ga 4p. A shell may have gaps between its marks, so its centre is a mean and needn't be a level. Weight in a distant band can pull a mark far out, and the centre too.", "Densities of states are of both spins, and are converged to about 5%, except beside narrow peaks and in dips. Those at the Fermi level are averaged over about 0.1 eV, so beside a steep edge they take in its tail.", "The rest of the states lies in shells that aren't named, such as most elements' outer s, or in no orbital, as between the atoms. Most metals' empty p shells aren't projected on, so their neighbours' counts and shares take in part of that weight.", "These states are calculated without spin–orbit coupling, which would split Pt 5d."], "values": {"filled_shells": {"Pt 5d": {"electrons_per_atom": 9.1, "centre_eV": -3.87, "lower_mark_eV": -6.2, "upper_mark_eV": -1.6}, "Cu 3d": {"electrons_per_atom": 9.7, "centre_eV": -3.13, "lower_mark_eV": -4.8, "upper_mark_eV": -1.9}, "Ga 4s": {"electrons_per_atom": 1.3, "centre_eV": -7.46, "lower_mark_eV": -10.2, "upper_mark_eV": -1.4}, "Ga 4p": {"electrons_per_atom": 2.3, "centre_eV": -4.96, "lower_mark_eV": -8.1, "upper_mark_eV": -1.2}}, "states_at_the_fermi_level_per_eV_per_atom": 0.23, "mean_states_per_eV_per_atom_in_ranges_from_the_fermi_level": {"−1.5 to 0 eV": 0.42, "−0.3 to 0 eV": 0.2, "0 to 0.3 eV": 0.27, "0 to 1.5 eV": 0.32}, "shares_at_the_fermi_level_percent": {"Ga 4p": 29, "Pt 5d": 29, "Cu 3d": 20, "Ga 4s": 3, "the rest": 18}, "states_at_the_fermi_level_per_eV_per_atom_of_its_element": {"Pt 5d": 0.18, "Cu 3d": 0.12, "Ga 4s": 0.029, "Ga 4p": 0.27}}, "structure": {"cell": {"a": 3.869, "b": 3.909, "c": 7.19}, "sites": [["Pt", "1a", 0, 0, 0], ["Pt", "1c", 0, 0, 0.5], ["Pt", "1f", 0.5, 0.5, 0], ["Cu", "1h", 0.5, 0.5, 0.5], ["Cu", "2r", 0, 0.5, 0.2559], ["Ga", "2s", 0.5, 0, 0.25]], "relaxed_in": "r²SCAN", "starting_structure": "a calculated one from the Alexandria database"}, "ground_state": {"method": "r²SCAN", "program": "our DFT code", "energy_above_hull_meV_per_atom": 26, "magnetic_order": "none"}, "notes_on_the_results": {"notes": ["Within 1.5 eV of the Fermi level the density of states, per eV and atom and averaged over about 0.1 eV, is highest (1.28) at the lower end of that range. Within 1.5 eV of the Fermi level it is lowest (0.18) at −0.30 eV."]}, "run_times": {"this_property": ["Our DFT code, r²SCAN single point with density of states (8 atoms, 405 k-points, 2,601-point k-mesh for the density of states): 13 s on 16 vCPUs (AMD EPYC)."]}}